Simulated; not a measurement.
{"formula": "Ca2MgIn6", "space_group": "P6/mmm", "property": "plasma frequency and Fermi velocity", "method": {"name": "r²SCAN", "program": "The DFT code and BoltzTraP2 26.3.1", "known_error": "In our tests on 28 metals, its plasma frequencies missed the measured ones by 13% in the median and were mostly too high, most of all in the magnets Fe and FeSn, at 1.7 and 2.6 times the measured."}, "notes": ["BoltzTraP2 interpolated the bands from 513 irreducible k-points. The sums over the Fermi surface are at 300 K, without spin–orbit coupling. The plasma frequency is Drude's, unscreened. All electrons are taken to have one mean free path λ, which isn't calculated. Correlations that make electrons heavier are left out."], "structure": {"cell": {"a": 8.735, "c": 3.527}, "sites": [["Ca", "2c", "1/3", "2/3", 0], ["Mg", "1a", 0, 0, 0], ["In", "6k", 0.3295, 0, 0.5]], "relaxed_in": "r²SCAN", "starting_structure": "a calculated one from the Alexandria database"}, "values": {"plasma_frequency_eV": 5.84, "rms_fermi_velocity_1e5_m_per_s": 9.44, "resistivity_times_mean_free_path_1e-16_ohm_m2": 14.1, "lowest_plasma_frequency_eV": 5.43, "highest_plasma_frequency_eV": 6.58, "resistivity_times_mean_free_path_along_best_axis_1e-16_ohm_m2": 11.4, "resistivity_times_mean_free_path_along_worst_axis_1e-16_ohm_m2": 16.1}, "ground_state": {"method": "r²SCAN", "program": "dft", "energy_above_hull_meV_per_atom": 93, "magnetic_order": "none"}, "notes_on_the_results": {"notes": ["The plasma frequency is 5.43 eV in the ab plane and 6.58 along c, with a root mean square of 5.84. On their own k-mesh, these sums have 0.38 states per eV and atom at the Fermi level.", "The resistivity times λ is 16.1 × 10⁻¹⁶ Ω m² in the ab plane and 11.4 along c, with a harmonic mean of 14.1."]}, "run_times": {"this_property": ["r²SCAN single point with band energies (9 atoms, 275 k-points, bands at 42 k-points): 21 s on 4 vCPUs (Intel Xeon).", "r²SCAN single point with band energies, 6 runs (9 atoms, 275 k-points): from 10 s (bands at 100 k-points) to 22 s (bands at 320 k-points) on 16 vCPUs (Intel Xeon), summing to 90 s.", "BoltzTraP2, band interpolation and Boltzmann transport, 4 runs (9 atoms, 8 bands): from 13 s (224 irreducible k-points) to 19 s (42 irreducible k-points) on 4 vCPUs (AMD EPYC), summing to 60 s.", "Together these used 29 vCPU-minutes."]}}